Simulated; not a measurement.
{"formula": "Ba2VSi2O8", "space_group": "P4bm", "property": "altermagnetism and spin splitting", "method": {"name": "r²SCAN+U (U = 1 eV on V)", "program": "dft", "known_error": "Its classing of a given order agreed with a second analysis for all 137 antiferromagnets in our tests, and r²SCAN overstated the largest splitting by 40% in the one metal that we set against photoemission (Yang et al., arXiv:2405.12575)."}, "notes": ["These values belong to the calculated collinear order, which may well not be the real one, and another order would have others.", "The splittings leave out spin–orbit coupling, and are between each band and the same band of the other spin at its k-point. Bands are paired in order of energy, which understates a splitting where they cross.", "A mean splitting is over a k-mesh with points where symmetry allows no splitting, which in our tests made it typically 5% too low, and can hide most of a small one.", "The remaining notes are on the crystal's structure and ground state.", "r²SCAN+U can choose the wrong magnetic order, or give one to a crystal that really has none.", "A U can give moments to a compound with one d electron that really has none, as it does the metal SrVO₃, and VO₂, whose ions really pair."], "caution": "The crystal's structure or ground state is in some doubt; see the notes after the results.", "values": {"is_altermagnet": true, "largest_spin_moment_within_a_sphere_μB": 0.72, "wave_type": "g", "mean_splitting_in_the_top_1_eV_of_filled_states_eV": 0.0, "mean_splitting_in_the_bottom_1_eV_of_empty_states_eV": 0.001, "largest_splitting_in_those_filled_states_eV": 0.0, "is_clearly_below_other_sorts_of_order": false, "best_other_order_less_best_altermagnet_meV_per_magnetic_atom": null}, "structure": {"cell": {"a": 8.506, "c": 5.229}, "sites": [["Ba", "4c", 0.1717, 0.6717, 0], ["V", "2a", 0, 0, 0.4609], ["Si", "4c", 0.3704, 0.8704, 0.4777], ["O", "2a", 0, 0, 0.7721], ["O", "2b", 0.5, 0, 0.3657], ["O", "4c", 0.3714, 0.8714, 0.7825], ["O", "8d", 0.0775, 0.2055, 0.3454]], "relaxed_in": "r²SCAN+U (U = 1 eV on V)", "starting_structure": "a measured one from the Crystallography Open Database"}, "ground_state": {"method": "r²SCAN+U", "program": "dft", "energy_above_hull_meV_per_atom": 0, "magnetic_order": "antiferromagnetic", "kind_of_order_is_decided_in_this_method": false}, "notes_on_the_results": {"notes": ["In the calculated order, spins are parallel out to 5.23 Å, and opposed in all of the V–V pairs at 6.01 Å and in all at 7.97 Å. The real crystal's pattern can be another.", "It is an altermagnet, of g-wave type. No translation or inversion takes one spin's atoms to the other's, but a mirror does. So the two spins' bands are split, with a sign that changes across four surfaces through Γ. Of the orders that were searched, the best that isn't an altermagnet came out no higher than it. That compares the best order of each sort on the structure and k-points of the search's rougher runs, and so leaves out what each gains by relaxing. Some planes of its magnetic atoms lie 6.0 Å apart, and with the spins reversed in every other period across those it would be no altermagnet. With no atom moved, that order came out no higher than it.", "The remaining notes are on the crystal's structure and ground state.", "The magnetic order is undecided, since the lowest states are too close to rank with confidence.", "The gap depends on the order: in r²SCAN+U and on the same k-points, another state, with a net moment of 1.0 μB per formula unit, has a gap that is 0.10 eV narrower."]}, "run_times": {"this_property": ["r²SCAN+U single point (26 atoms, 24 k-points, spin-polarised): 50 s on 4 vCPUs (AMD EPYC).", "r²SCAN+U single point (52 atoms, 12 k-points, spin-polarised): 22 s on 16 vCPUs (AMD EPYC).", "Together these used 9.2 vCPU-minutes."]}}